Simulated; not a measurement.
{"formula": "PbZnP2O7", "space_group": "P2_1/c", "property": "infrared spectrum", "method": {"name": "r²SCAN, from the harmonic vibrations at Γ and the Born charges", "program": "dft", "known_error": "In our tests of r²SCAN on 200 measured infrared and Raman lines of 41 crystals, half of the frequencies were within 1.6% and nine in ten within 7%, soft ones worst, but no intensity was compared with a measurement."}, "notes": ["By symmetry, the optical modes are 33Ag + 33Bg, seen in Raman spectra alone; and 32Au + 31Bu, seen in infrared spectra alone.", "Only a few kinds of bond are examined in naming a mode's motion, so it may also stretch others.", "The lines are at their harmonic, transverse frequencies. Stability away from Γ wasn't calculated. Intensities are areas, averaged over directions and for a mole of the formula as it's written. A relative one has the largest as 100, and is null where symmetry forbids the line. Brackets give the direction of the field that is absorbed. Only the main shares of the kinetic energy are given.", "The values leave out spin–orbit coupling.", "The remaining notes are on the crystal's structure and ground state.", "The gap in r²SCAN is typically 20 to 30% too narrow, by our tests.", "With spin–orbit coupling a gap in r²SCAN is usually too narrow, so it needn't be nearer the real one than the gap without."], "caution": "The crystal's structure or ground state is in some doubt; see the notes after the results.", "values": {"infrared_active_lines": 63, "strongest_line_cm-1": 1077, "its_intensity_km_per_mol": 1419, "total_intensity_km_per_mol": 8361, "highest_polar_longitudinal_frequency_cm-1": 1184, "lines": [{"frequency_cm-1": 39, "symmetry": "Ag", "relative_intensity": null, "raman_active": true, "kinetic_energy": "Pb 90%"}, {"frequency_cm-1": 51, "symmetry": "Bg", "relative_intensity": null, "raman_active": true, "kinetic_energy": "Pb 81%"}, {"frequency_cm-1": 51, "symmetry": "Ag", "relative_intensity": null, "raman_active": true, "kinetic_energy": "Pb 97%"}, {"frequency_cm-1": 54, "symmetry": "Au (∥ b)", "relative_intensity": 0, "raman_active": false, "kinetic_energy": "Pb 94%"}, {"frequency_cm-1": 63, "symmetry": "Ag", "relative_intensity": null, "raman_active": true, "kinetic_energy": "Pb 93%"}, {"frequency_cm-1": 65, "symmetry": "Au (∥ b)", "relative_intensity": 1, "raman_active": false, "kinetic_energy": "Pb 91%"}, {"frequency_cm-1": 66, "symmetry": "Bg", "relative_intensity": null, "raman_active": true, "kinetic_energy": "Pb 85%"}, {"frequency_cm-1": 69, "symmetry": "Au (∥ b)", "relative_intensity": 4, "raman_active": false, "kinetic_energy": "Pb 56%, O 21%"}, {"frequency_cm-1": 71, "symmetry": "Bu (⊥ b)", "relative_intensity": 5, "raman_active": false, "kinetic_energy": "Pb 61%, O 19%"}, {"frequency_cm-1": 82, "symmetry": "Au (∥ b)", "relative_intensity": 0, "raman_active": false, "kinetic_energy": "O 41%, Zn 38%, P 18%"}, {"frequency_cm-1": 83, "symmetry": "Bu (⊥ b)", "relative_intensity": 0, "raman_active": false, "kinetic_energy": "Pb 43%, Zn 26%, O 23%"}, {"frequency_cm-1": 84, "symmetry": "Bg", "relative_intensity": null, "raman_active": true, "kinetic_energy": "Pb 80%"}, {"frequency_cm-1": 93, "symmetry": "Bu (⊥ b)", "relative_intensity": 5, "raman_active": false, "kinetic_energy": "O 36%, Pb 30%, Zn 17%"}, {"frequency_cm-1": 101, "symmetry": "Ag", "relative_intensity": null, "raman_active": true, "kinetic_energy": "O 59%, P 22%"}, {"frequency_cm-1": 101, "symmetry": "Ag", "relative_intensity": null, "raman_active": true, "kinetic_energy": "O 52%, Zn 27%, P 16%"}, {"frequency_cm-1": 102, "symmetry": "Bg", "relative_intensity": null, "raman_active": true, "kinetic_energy": "Zn 52%, O 32%"}, {"frequency_cm-1": 106, "symmetry": "Bu (⊥ b)", "relative_intensity": 1, "raman_active": false, "kinetic_energy": "Pb 47%, Zn 23%, O 20%"}, {"frequency_cm-1": 109, "symmetry": "Ag", "relative_intensity": null, "raman_active": true, "kinetic_energy": "Zn 56%, O 29%"}, {"frequency_cm-1": 115, "symmetry": "Au (∥ b)", "relative_intensity": 0, "raman_active": false, "kinetic_energy": "O 56%, Zn 37%"}, {"frequency_cm-1": 118, "symmetry": "Bu (⊥ b)", "relative_intensity": 6, "raman_active": false, "kinetic_energy": "O 76%"}, {"frequency_cm-1": 119, "symmetry": "Bg", "relative_intensity": null, "raman_active": true, "kinetic_energy": "O 60%, P 21%, Zn 18%"}, {"frequency_cm-1": 122, "symmetry": "Bg", "relative_intensity": null, "raman_active": true, "kinetic_energy": "O 71%"}, {"frequency_cm-1": 126, "symmetry": "Ag", "relative_intensity": null, "raman_active": true, "kinetic_energy": "O 63%, Zn 23%"}, {"frequency_cm-1": 136, "symmetry": "Bg", "relative_intensity": null, "raman_active": true, "kinetic_energy": "O 50%, Zn 30%"}, {"frequency_cm-1": 137, "symmetry": "Au (∥ b)", "relative_intensity": 0, "raman_active": false, "kinetic_energy": "O 75%, P 16%"}, {"frequency_cm-1": 137, "symmetry": "Ag", "relative_intensity": null, "raman_active": true, "kinetic_energy": "O 60%, Zn 22%, P 15%"}, {"frequency_cm-1": 141, "symmetry": "Ag", "relative_intensity": null, "raman_active": true, "kinetic_energy": "O 78%, Zn 18%"}, {"frequency_cm-1": 145, "symmetry": "Bg", "relative_intensity": null, "raman_active": true, "kinetic_energy": "O 38%, Zn 38%, P 19%"}, {"frequency_cm-1": 147, "symmetry": "Au (∥ b)", "relative_intensity": 5, "raman_active": false, "kinetic_energy": "O 70%, Zn 23%", "motion": "bends P₂O₇ groups"}, {"frequency_cm-1": 147, "symmetry": "Bg", "relative_intensity": null, "raman_active": true, "kinetic_energy": "O 63%, Zn 16%"}, {"frequency_cm-1": 151, "symmetry": "Bu (⊥ b)", "relative_intensity": 3, "raman_active": false, "kinetic_energy": "O 76%", "motion": "turns P₂O₇ groups"}, {"frequency_cm-1": 157, "symmetry": "Bu (⊥ b)", "relative_intensity": 4, "raman_active": false, "kinetic_energy": "O 63%, Zn 29%"}, {"frequency_cm-1": 159, "symmetry": "Au (∥ b)", "relative_intensity": 3, "raman_active": false, "kinetic_energy": "O 70%, Zn 21%", "motion": "turns P₂O₇ groups"}, {"frequency_cm-1": 170, "symmetry": "Ag", "relative_intensity": null, "raman_active": true, "kinetic_energy": "O 74%, P 16%"}, {"frequency_cm-1": 171, "symmetry": "Au (∥ b)", "relative_intensity": 5, "raman_active": false, "kinetic_energy": "O 67%, P 17%, Zn 16%"}, {"frequency_cm-1": 178, "symmetry": "Ag", "relative_intensity": null, "raman_active": true, "kinetic_energy": "O 65%, Zn 20%"}, {"frequency_cm-1": 183, "symmetry": "Bg", "relative_intensity": null, "raman_active": true, "kinetic_energy": "O 70%, Zn 20%", "motion": "bends P₂O₇ groups"}, {"frequency_cm-1": 189, "symmetry": "Bg", "relative_intensity": null, "raman_active": true, "kinetic_energy": "O 46%, Zn 28%, P 21%"}, {"frequency_cm-1": 190, "symmetry": "Au (∥ b)", "relative_intensity": 0, "raman_active": false, "kinetic_energy": "O 63%, P 32%", "motion": "shifts P₂O₇ groups"}, {"frequency_cm-1": 191, "symmetry": "Bu (⊥ b)", "relative_intensity": 5, "raman_active": false, "kinetic_energy": "O 70%"}, {"frequency_cm-1": 203, "symmetry": "Bu (⊥ b)", "relative_intensity": 0, "raman_active": false, "kinetic_energy": "Zn 47%, O 43%"}, {"frequency_cm-1": 216, "symmetry": "Bu (⊥ b)", "relative_intensity": 13, "raman_active": false, "kinetic_energy": "O 59%, Zn 36%"}, {"frequency_cm-1": 216, "symmetry": "Au (∥ b)", "relative_intensity": 8, "raman_active": false, "kinetic_energy": "Zn 45%, O 44%"}, {"frequency_cm-1": 221, "symmetry": "Ag", "relative_intensity": null, "raman_active": true, "kinetic_energy": "O 53%, Zn 29%, P 18%"}, {"frequency_cm-1": 223, "symmetry": "Bg", "relative_intensity": null, "raman_active": true, "kinetic_energy": "O 60%, Zn 25%"}, {"frequency_cm-1": 234, "symmetry": "Bu (⊥ b)", "relative_intensity": 5, "raman_active": false, "kinetic_energy": "O 59%, Zn 24%, P 16%"}, {"frequency_cm-1": 234, "symmetry": "Ag", "relative_intensity": null, "raman_active": true, "kinetic_energy": "O 53%, Zn 32%"}, {"frequency_cm-1": 247, "symmetry": "Au (∥ b)", "relative_intensity": 7, "raman_active": false, "kinetic_energy": "O 64%, Zn 24%"}, {"frequency_cm-1": 253, "symmetry": "Ag", "relative_intensity": null, "raman_active": true, "kinetic_energy": "O 62%, Zn 27%"}, {"frequency_cm-1": 259, "symmetry": "Bg", "relative_intensity": null, "raman_active": true, "kinetic_energy": "O 66%, Zn 23%"}, {"frequency_cm-1": 265, "symmetry": "Bu (⊥ b)", "relative_intensity": 5, "raman_active": false, "kinetic_energy": "O 69%, Zn 21%"}, {"frequency_cm-1": 268, "symmetry": "Au (∥ b)", "relative_intensity": 0, "raman_active": false, "kinetic_energy": "O 67%, Zn 23%"}, {"frequency_cm-1": 275, "symmetry": "Au (∥ b)", "relative_intensity": 0, "raman_active": false, "kinetic_energy": "O 69%, Zn 18%"}, {"frequency_cm-1": 276, "symmetry": "Bg", "relative_intensity": null, "raman_active": true, "kinetic_energy": "O 73%"}, {"frequency_cm-1": 284, "symmetry": "Bu (⊥ b)", "relative_intensity": 0, "raman_active": false, "kinetic_energy": "O 93%", "motion": "bends P₂O₇ groups"}, {"frequency_cm-1": 302, "symmetry": "Bg", "relative_intensity": null, "raman_active": true, "kinetic_energy": "O 88%", "motion": "bends P₂O₇ groups"}, {"frequency_cm-1": 304, "symmetry": "Ag", "relative_intensity": null, "raman_active": true, "kinetic_energy": "O 88%", "motion": "bends P₂O₇ groups"}, {"frequency_cm-1": 319, "symmetry": "Au (∥ b)", "relative_intensity": 0, "raman_active": false, "kinetic_energy": "O 95%", "motion": "bends P₂O₇ groups"}, {"frequency_cm-1": 325, "symmetry": "Ag", "relative_intensity": null, "raman_active": true, "kinetic_energy": "O 88%", "motion": "bends P₂O₇ groups"}, {"frequency_cm-1": 340, "symmetry": "Bg", "relative_intensity": null, "raman_active": true, "kinetic_energy": "O 87%", "motion": "bends P₂O₇ groups"}, {"frequency_cm-1": 343, "symmetry": "Au (∥ b)", "relative_intensity": 0, "raman_active": false, "kinetic_energy": "O 87%", "motion": "bends P₂O₇ groups"}, {"frequency_cm-1": 344, "symmetry": "Ag", "relative_intensity": null, "raman_active": true, "kinetic_energy": "O 89%", "motion": "bends P₂O₇ groups"}, {"frequency_cm-1": 353, "symmetry": "Bu (⊥ b)", "relative_intensity": 0, "raman_active": false, "kinetic_energy": "O 79%, P 18%", "motion": "bends P₂O₇ groups"}, {"frequency_cm-1": 358, "symmetry": "Bg", "relative_intensity": null, "raman_active": true, "kinetic_energy": "O 80%", "motion": "bends P₂O₇ groups"}, {"frequency_cm-1": 360, "symmetry": "Ag", "relative_intensity": null, "raman_active": true, "kinetic_energy": "O 88%", "motion": "bends P₂O₇ groups"}, {"frequency_cm-1": 363, "symmetry": "Bu (⊥ b)", "relative_intensity": 0, "raman_active": false, "kinetic_energy": "O 88%", "motion": "bends P₂O₇ groups"}, {"frequency_cm-1": 364, "symmetry": "Au (∥ b)", "relative_intensity": 0, "raman_active": false, "kinetic_energy": "O 86%", "motion": "bends P₂O₇ groups"}, {"frequency_cm-1": 384, "symmetry": "Bu (⊥ b)", "relative_intensity": 0, "raman_active": false, "kinetic_energy": "O 90%", "motion": "bends P₂O₇ groups"}, {"frequency_cm-1": 385, "symmetry": "Bg", "relative_intensity": null, "raman_active": true, "kinetic_energy": "O 84%, P 16%", "motion": "bends P₂O₇ groups"}, {"frequency_cm-1": 414, "symmetry": "Au (∥ b)", "relative_intensity": 0, "raman_active": false, "kinetic_energy": "O 98%", "motion": "bends P₂O₇ groups"}, {"frequency_cm-1": 420, "symmetry": "Bu (⊥ b)", "relative_intensity": 2, "raman_active": false, "kinetic_energy": "O 91%", "motion": "bends P₂O₇ groups"}, {"frequency_cm-1": 431, "symmetry": "Ag", "relative_intensity": null, "raman_active": true, "kinetic_energy": "O 98%", "motion": "bends P₂O₇ groups"}, {"frequency_cm-1": 434, "symmetry": "Bg", "relative_intensity": null, "raman_active": true, "kinetic_energy": "O 92%", "motion": "bends P₂O₇ groups"}, {"frequency_cm-1": 483, "symmetry": "Bg", "relative_intensity": null, "raman_active": true, "kinetic_energy": "O 96%", "motion": "bends P₂O₇ groups"}, {"frequency_cm-1": 484, "symmetry": "Ag", "relative_intensity": null, "raman_active": true, "kinetic_energy": "O 89%", "motion": "bends P₂O₇ groups"}, {"frequency_cm-1": 484, "symmetry": "Au (∥ b)", "relative_intensity": 11, "raman_active": false, "kinetic_energy": "O 87%", "motion": "bends P₂O₇ groups"}, {"frequency_cm-1": 484, "symmetry": "Bu (⊥ b)", "relative_intensity": 2, "raman_active": false, "kinetic_energy": "O 93%", "motion": "bends P₂O₇ groups"}, {"frequency_cm-1": 505, "symmetry": "Bu (⊥ b)", "relative_intensity": 21, "raman_active": false, "kinetic_energy": "O 59%, P 40%", "motion": "bends P₂O₇ groups"}, {"frequency_cm-1": 515, "symmetry": "Au (∥ b)", "relative_intensity": 26, "raman_active": false, "kinetic_energy": "O 60%, P 40%", "motion": "bends P₂O₇ groups"}, {"frequency_cm-1": 525, "symmetry": "Bg", "relative_intensity": null, "raman_active": true, "kinetic_energy": "O 75%, P 24%", "motion": "bends P₂O₇ groups"}, {"frequency_cm-1": 526, "symmetry": "Ag", "relative_intensity": null, "raman_active": true, "kinetic_energy": "O 67%, P 33%", "motion": "bends P₂O₇ groups"}, {"frequency_cm-1": 531, "symmetry": "Au (∥ b)", "relative_intensity": 0, "raman_active": false, "kinetic_energy": "O 86%", "motion": "bends P₂O₇ groups"}, {"frequency_cm-1": 532, "symmetry": "Ag", "relative_intensity": null, "raman_active": true, "kinetic_energy": "O 70%, P 28%", "motion": "bends P₂O₇ groups"}, {"frequency_cm-1": 537, "symmetry": "Bg", "relative_intensity": null, "raman_active": true, "kinetic_energy": "O 80%, P 19%", "motion": "bends P₂O₇ groups"}, {"frequency_cm-1": 537, "symmetry": "Ag", "relative_intensity": null, "raman_active": true, "kinetic_energy": "O 76%, P 23%", "motion": "bends P₂O₇ groups"}, {"frequency_cm-1": 538, "symmetry": "Au (∥ b)", "relative_intensity": 0, "raman_active": false, "kinetic_energy": "O 74%, P 26%", "motion": "bends P₂O₇ groups"}, {"frequency_cm-1": 540, "symmetry": "Bu (⊥ b)", "relative_intensity": 4, "raman_active": false, "kinetic_energy": "O 75%, P 25%", "motion": "bends P₂O₇ groups"}, {"frequency_cm-1": 543, "symmetry": "Bu (⊥ b)", "relative_intensity": 3, "raman_active": false, "kinetic_energy": "O 81%, P 18%", "motion": "bends P₂O₇ groups"}, {"frequency_cm-1": 558, "symmetry": "Bg", "relative_intensity": null, "raman_active": true, "kinetic_energy": "O 71%, P 28%", "motion": "bends P₂O₇ groups"}, {"frequency_cm-1": 560, "symmetry": "Bu (⊥ b)", "relative_intensity": 16, "raman_active": false, "kinetic_energy": "O 76%, P 23%", "motion": "bends P₂O₇ groups"}, {"frequency_cm-1": 570, "symmetry": "Bg", "relative_intensity": null, "raman_active": true, "kinetic_energy": "O 74%, P 24%", "motion": "bends P₂O₇ groups"}, {"frequency_cm-1": 570, "symmetry": "Au (∥ b)", "relative_intensity": 0, "raman_active": false, "kinetic_energy": "O 76%, P 23%", "motion": "bends P₂O₇ groups"}, {"frequency_cm-1": 573, "symmetry": "Ag", "relative_intensity": null, "raman_active": true, "kinetic_energy": "O 77%, P 22%", "motion": "bends P₂O₇ groups"}, {"frequency_cm-1": 605, "symmetry": "Ag", "relative_intensity": null, "raman_active": true, "kinetic_energy": "O 75%, P 24%", "motion": "bends P₂O₇ groups"}, {"frequency_cm-1": 615, "symmetry": "Au (∥ b)", "relative_intensity": 0, "raman_active": false, "kinetic_energy": "O 74%, P 25%", "motion": "bends P₂O₇ groups"}, {"frequency_cm-1": 619, "symmetry": "Bu (⊥ b)", "relative_intensity": 2, "raman_active": false, "kinetic_energy": "O 79%, P 20%", "motion": "bends P₂O₇ groups"}, {"frequency_cm-1": 619, "symmetry": "Bg", "relative_intensity": null, "raman_active": true, "kinetic_energy": "O 78%, P 20%", "motion": "bends P₂O₇ groups"}, {"frequency_cm-1": 725, "symmetry": "Bu (⊥ b)", "relative_intensity": 5, "raman_active": false, "kinetic_energy": "O 50%, P 50%", "motion": "stretches P–O symmetrically"}, {"frequency_cm-1": 727, "symmetry": "Au (∥ b)", "relative_intensity": 4, "raman_active": false, "kinetic_energy": "O 53%, P 46%", "motion": "stretches P–O symmetrically"}, {"frequency_cm-1": 748, "symmetry": "Bg", "relative_intensity": null, "raman_active": true, "kinetic_energy": "O 57%, P 43%", "motion": "stretches P–O symmetrically"}, {"frequency_cm-1": 750, "symmetry": "Ag", "relative_intensity": null, "raman_active": true, "kinetic_energy": "O 56%, P 44%", "motion": "stretches P–O symmetrically"}, {"frequency_cm-1": 919, "symmetry": "Bu (⊥ b)", "relative_intensity": 42, "raman_active": false, "kinetic_energy": "O 80%, P 20%", "motion": "stretches P–O"}, {"frequency_cm-1": 924, "symmetry": "Ag", "relative_intensity": null, "raman_active": true, "kinetic_energy": "O 79%, P 21%", "motion": "stretches P–O"}, {"frequency_cm-1": 935, "symmetry": "Au (∥ b)", "relative_intensity": 45, "raman_active": false, "kinetic_energy": "O 80%, P 20%", "motion": "stretches P–O"}, {"frequency_cm-1": 936, "symmetry": "Bg", "relative_intensity": null, "raman_active": true, "kinetic_energy": "O 77%, P 22%", "motion": "stretches P–O"}, {"frequency_cm-1": 995, "symmetry": "Ag", "relative_intensity": null, "raman_active": true, "kinetic_energy": "O 96%", "motion": "stretches P–O"}, {"frequency_cm-1": 997, "symmetry": "Bg", "relative_intensity": null, "raman_active": true, "kinetic_energy": "O 95%", "motion": "stretches P–O"}, {"frequency_cm-1": 999, "symmetry": "Bu (⊥ b)", "relative_intensity": 9, "raman_active": false, "kinetic_energy": "O 97%", "motion": "stretches P–O"}, {"frequency_cm-1": 1002, "symmetry": "Au (∥ b)", "relative_intensity": 9, "raman_active": false, "kinetic_energy": "O 98%", "motion": "stretches P–O"}, {"frequency_cm-1": 1022, "symmetry": "Au (∥ b)", "relative_intensity": 8, "raman_active": false, "kinetic_energy": "O 73%, P 27%", "motion": "stretches P–O"}, {"frequency_cm-1": 1022, "symmetry": "Bu (⊥ b)", "relative_intensity": 20, "raman_active": false, "kinetic_energy": "O 77%, P 22%", "motion": "stretches P–O"}, {"frequency_cm-1": 1038, "symmetry": "Ag", "relative_intensity": null, "raman_active": true, "kinetic_energy": "O 58%, P 42%", "motion": "stretches P–O antisymmetrically"}, {"frequency_cm-1": 1042, "symmetry": "Bg", "relative_intensity": null, "raman_active": true, "kinetic_energy": "O 69%, P 31%", "motion": "stretches P–O"}, {"frequency_cm-1": 1049, "symmetry": "Bg", "relative_intensity": null, "raman_active": true, "kinetic_energy": "O 62%, P 37%", "motion": "stretches P–O antisymmetrically"}, {"frequency_cm-1": 1049, "symmetry": "Ag", "relative_intensity": null, "raman_active": true, "kinetic_energy": "O 72%, P 28%", "motion": "stretches P–O"}, {"frequency_cm-1": 1062, "symmetry": "Bu (⊥ b)", "relative_intensity": 74, "raman_active": false, "kinetic_energy": "O 58%, P 42%", "motion": "stretches P–O antisymmetrically"}, {"frequency_cm-1": 1062, "symmetry": "Au (∥ b)", "relative_intensity": 21, "raman_active": false, "kinetic_energy": "O 62%, P 38%", "motion": "stretches P–O antisymmetrically"}, {"frequency_cm-1": 1064, "symmetry": "Bg", "relative_intensity": null, "raman_active": true, "kinetic_energy": "O 59%, P 41%", "motion": "stretches P–O antisymmetrically"}, {"frequency_cm-1": 1066, "symmetry": "Ag", "relative_intensity": null, "raman_active": true, "kinetic_energy": "O 60%, P 40%", "motion": "stretches P–O antisymmetrically"}, {"frequency_cm-1": 1077, "symmetry": "Bu (⊥ b)", "relative_intensity": 100, "raman_active": false, "kinetic_energy": "O 57%, P 43%", "motion": "stretches P–O antisymmetrically"}, {"frequency_cm-1": 1082, "symmetry": "Au (∥ b)", "relative_intensity": 2, "raman_active": false, "kinetic_energy": "O 57%, P 43%", "motion": "stretches P–O antisymmetrically"}, {"frequency_cm-1": 1084, "symmetry": "Ag", "relative_intensity": null, "raman_active": true, "kinetic_energy": "O 57%, P 42%", "motion": "stretches P–O antisymmetrically"}, {"frequency_cm-1": 1086, "symmetry": "Bu (⊥ b)", "relative_intensity": 41, "raman_active": false, "kinetic_energy": "O 57%, P 43%", "motion": "stretches P–O antisymmetrically"}, {"frequency_cm-1": 1092, "symmetry": "Bg", "relative_intensity": null, "raman_active": true, "kinetic_energy": "O 57%, P 43%", "motion": "stretches P–O antisymmetrically"}, {"frequency_cm-1": 1117, "symmetry": "Ag", "relative_intensity": null, "raman_active": true, "kinetic_energy": "O 58%, P 42%", "motion": "stretches P–O antisymmetrically"}, {"frequency_cm-1": 1120, "symmetry": "Au (∥ b)", "relative_intensity": 26, "raman_active": false, "kinetic_energy": "O 58%, P 42%", "motion": "stretches P–O antisymmetrically"}, {"frequency_cm-1": 1135, "symmetry": "Bg", "relative_intensity": null, "raman_active": true, "kinetic_energy": "O 58%, P 42%", "motion": "stretches P–O antisymmetrically"}, {"frequency_cm-1": 1142, "symmetry": "Bu (⊥ b)", "relative_intensity": 0, "raman_active": false, "kinetic_energy": "O 58%, P 42%", "motion": "stretches P–O antisymmetrically"}, {"frequency_cm-1": 1152, "symmetry": "Au (∥ b)", "relative_intensity": 4, "raman_active": false, "kinetic_energy": "O 57%, P 43%", "motion": "stretches P–O antisymmetrically"}]}, "structure": {"cell": {"a": 5.331, "b": 8.298, "c": 13.917, "beta": 112.42}, "sites": [["Pb", "4e", -0.014, 0.1704, 0.2792], ["Zn", "4e", 0.2762, 0.1503, 0.6061], ["P", "4e", 0.3403, 0.6988, 0.0189], ["P", "4e", 0.415, 0.5363, 0.6639], ["O", "4e", 0.1114, 0.6864, 0.912], ["O", "4e", 0.1788, 0.562, 0.6976], ["O", "4e", 0.284, 0.5977, 0.1006], ["O", "4e", 0.3263, 0.1196, 0.7629], ["O", "4e", 0.334, 0.6151, 0.551], ["O", "4e", 0.3775, 0.1665, 0.48], ["O", "4e", 0.4764, 0.1397, 0.1528]], "relaxed_in": "r²SCAN", "starting_structure": "a measured one from the Crystallography Open Database"}, "ground_state": {"method": "r²SCAN", "program": "dft", "energy_above_hull_meV_per_atom": 0, "magnetic_order": "none"}, "notes_on_the_results": {"notes": ["The Born charges, as means over directions and each element's atoms, are 3.37 for Pb, 2.38 for Zn, 3.72 for P and −1.88 for O. A line's dipole needn't follow from the mean Born charges, since their principal values run from −3.33 to −0.89 for O.", "The remaining notes are on the crystal's structure and ground state.", "The ground state's band edges weren't searched for again with spin–orbit coupling, so its gap with that may be too wide."]}, "run_times": {"this_property": ["r²SCAN DFPT Γ-point phonons, permittivity and Born charges with their ground state (44 atoms, 24 k-points, further k-points of its own for the field's response): 6.2 min on 16 vCPUs (Intel Xeon)."]}}